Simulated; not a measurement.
{"formula": "Pd15Sn4Bi", "space_group": "P4/mmm", "property": "electric field gradients and quadrupole couplings", "method": {"name": "r²SCAN", "program": "our DFT code", "known_error": "In our tests on 74 crystals, 83 quadrupole couplings of various elements lay typically 10% from the measured ones, and within 25% four times in five, though small ones can be far off."}, "notes": ["The gradients are for atoms at rest. Vzz is the tensor's principal value of largest size. A coupling is the size of eQVzz/h, for the isotope's tabulated quadrupole moment Q (Stone, IAEA, INDC(NDS)-0833, 2021, and for Bi arXiv:2503.19488). A site's number counts its element's sites in the structure's order. The gradients are calculated with harder PAW data than usual, which can change the gradients at elements other than Bi by about a tenth.", "Spin–orbit coupling is left out, which can move the gradients at and beside Sn and Bi. In our tests it moved some heavy elements' by next to nothing, and Bi's in Bi₂Se₃ by over half."], "caution": "Some of these results are doubtful; see the notes after them.", "structure": {"cell": {"a": 4.022, "c": 20.097}, "sites": [["Pd", "1a", 0, 0, 0], ["Pd", "2e", 0, 0.5, 0.5], ["Pd", "2g", 0, 0, 0.2022], ["Pd", "2g", 0, 0, 0.4007], ["Pd", "4i", 0, 0.5, 0.1046], ["Pd", "4i", 0, 0.5, 0.3018], ["Sn", "2h", 0.5, 0.5, 0.2046], ["Sn", "2h", 0.5, 0.5, 0.4016], ["Bi", "1c", 0.5, 0.5, 0]], "relaxed_in": "r²SCAN", "starting_structure": "a calculated one from the Alexandria database"}, "values": {"sites": {"Pd1": {"Vzz_1e21_V_per_m2": -9.28, "asymmetry": 0.0, "isotope": "105Pd", "quadrupole_coupling_size_MHz": 148, "highest_NQR_line_MHz": 44.4}, "Pd2": {"Vzz_1e21_V_per_m2": -8.4, "asymmetry": 0.07, "isotope": "105Pd", "quadrupole_coupling_size_MHz": 134, "highest_NQR_line_MHz": 40.2}, "Pd3": {"Vzz_1e21_V_per_m2": -7.54, "asymmetry": 0.0, "isotope": "105Pd", "quadrupole_coupling_size_MHz": 120, "highest_NQR_line_MHz": 36.1}, "Pd4": {"Vzz_1e21_V_per_m2": -8.05, "asymmetry": 0.0, "isotope": "105Pd", "quadrupole_coupling_size_MHz": 129, "highest_NQR_line_MHz": 38.6}, "Pd5": {"Vzz_1e21_V_per_m2": -8.04, "asymmetry": 0.07, "isotope": "105Pd", "quadrupole_coupling_size_MHz": 128, "highest_NQR_line_MHz": 38.4}, "Pd6": {"Vzz_1e21_V_per_m2": -8.29, "asymmetry": 0.05, "isotope": "105Pd", "quadrupole_coupling_size_MHz": 132, "highest_NQR_line_MHz": 39.7}, "Sn1": {"Vzz_1e21_V_per_m2": -0.59, "asymmetry": 0.0}, "Sn2": {"Vzz_1e21_V_per_m2": null}, "Bi": {"Vzz_1e21_V_per_m2": 8.6, "asymmetry": 0.0, "Vzz_axis": "along c", "isotope": "209Bi", "quadrupole_coupling_size_MHz": 87.7, "highest_NQR_line_MHz": 14.6}}}, "ground_state": {"method": "r²SCAN", "program": "our DFT code", "energy_above_hull_meV_per_atom": 0, "magnetic_order": "none"}, "notes_on_the_results": {"notes": ["In 10²¹ V/m², Vzz comes out as +0.05 (asymmetry 0.00) at Sn2. That isn't given as a value, since it changes much with the k-points.", "At Bi, a coarser mesh of k-points changes the gradient by 9%.", "By Löwdin's projections, Bi's p orbital along the axis of Vzz holds 0.98 electrons, and the two across it 1.01 each on average. These counts move charge from anions to cations, so they compare only between sites with like neighbours, and to about 0.03 electron. In our tests an imbalance of under 0.2 electron followed the gradient poorly.", "The gradient at Pd1, Pd2, Pd3, Pd4, Pd5 and Pd6 is what is left of large parts that cancel. In our repeats of gradients over 0.3 × 10²¹ V/m² that passed our other checks, our DFT code's and VASP's sizes differed by over a quarter at 3 of 36 sites of Pd and 12 of 55 of Pt.", "At Pd1, Pd2, Pd3, Pd4, Pd5, Pd6 and Sn1, a coarser mesh of k-points may change the gradient by up to a quarter, or by 0.04 × 10²¹ V/m² where it is small."]}, "run_times": {"this_property": ["Our DFT code, r²SCAN single point with electric field gradients, 2 runs (20 atoms, 800 eV cutoff): 90 s (576 k-points) and 1.7 min (288 k-points) on 16 vCPUs (Intel Xeon).", "Our DFT code, r²SCAN single point (20 atoms, 676 k-points): 66 s on 16 vCPUs (Intel Xeon).", "Together these used 68 vCPU-minutes."]}}